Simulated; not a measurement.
{"formula": "CaAg2ZnF8", "space_group": "P-1", "property": "magnetic ordering temperature, exchange couplings and magnons", "method": {"name": "r²SCAN fit to collinear orders' energies, with a classical Monte Carlo", "program": "The DFT code and UppASD 6.0.2", "known_error": "Our tests had too few crystals with such spins to give its error."}, "notes": ["These values belong to the calculated collinear order, which may well not be the real one, and another order would have others.", "The couplings are from the energies of collinear orders, with the relaxed crystal held. 22 runs were made, in cells of up to 24 atoms. The k-meshes have 30 to 60 points.", "The Curie–Weiss temperature is much rougher than an ordering temperature, and can have the wrong sign where couplings compete.", "A coupling's neighbours are the number of such pairs that an atom of its first site has, on average.", "With the same couplings, quantum spins S would have mean-field and Curie–Weiss temperatures (S + 1)/S times as large as these classical ones.", "The remaining notes are on the crystal's structure and ground state.", "r²SCAN can choose the wrong magnetic order, or give one to a crystal that really has none."], "caution": "Some of these results are doubtful; see the notes after them.", "structure": {"cell": {"a": 4.953, "b": 4.991, "c": 6.961, "alpha": 85.97, "beta": 86.69, "gamma": 87.41}, "sites": [["Ag", "2i", 0.4889, 0.4889, 0.2632], ["Ca", "1a", 0, 0, 0], ["Zn", "1b", 0, 0, 0.5], ["F", "2i", 0.1821, 0.8012, 0.732], ["F", "2i", 0.1847, 0.8038, 0.2732], ["F", "2i", 0.2843, 0.267, 0.4855], ["F", "2i", 0.3189, 0.2993, 0.9709]], "relaxed_in": "r²SCAN", "starting_structure": "a calculated one from the Alexandria database"}, "values": {"neel_temperature_K": null, "mean_field_temperature_K": null, "curie_weiss_temperature_K": -40, "model_keeps_the_order": null, "magnon_bandwidth_meV": null, "mean_spins_with_what_they_induce_μB": {"Ag": 1.0}, "chief_couplings": [{"pair": "Ag–Ag", "distance_Å": 3.32, "neighbours": 1, "spins": "parallel", "J_meV": 0.11}, {"pair": "Ag–Ag", "distance_Å": 3.65, "neighbours": 1, "spins": "parallel", "J_meV": 1.65}, {"pair": "Ag–Ag", "distance_Å": 4.95, "neighbours": 2, "spins": "opposed", "J_meV": 0.05}, {"pair": "Ag–Ag", "distance_Å": 5.7, "neighbours": 1, "spins": "opposed", "J_meV": -3.5}, {"pair": "Ag–Ag", "distance_Å": 5.7, "neighbours": 1, "spins": "parallel", "J_meV": -2.74}, {"pair": "Ag–Ag", "distance_Å": 6.07, "neighbours": 1, "spins": "opposed", "J_meV": -0.14}, {"pair": "Ag–Ag", "distance_Å": 6.07, "neighbours": 1, "spins": "parallel", "J_meV": -0.06}, {"pair": "Ag–Ag", "distance_Å": 6.87, "neighbours": 2, "spins": "opposed", "J_meV": -2.65}, {"pair": "Ag–Ag", "distance_Å": 7.5, "neighbours": 1, "spins": "opposed", "J_meV": -0.57}]}, "ground_state": {"method": "r²SCAN", "program": "dft", "energy_above_hull_meV_per_atom": 57, "magnetic_order": "antiferromagnetic"}, "notes_on_the_results": {"notes": ["They are fitted to E = −Σ J e·e over pairs of unit vectors, so a positive J favours parallel spins. There are 11 couplings, out to 7.5 Å, which take in those of longer bonds. Of the couplings, 2 are too small to tell from none, and taken as none. The fit has no separate term for 5 bonds within that reach, the shortest at 6.21 Å, so their couplings are either missing or taken in by others. The fit misses the energies by 0.04 meV per spin, where those energies span 11 meV per spin. Divalent silver is like divalent copper, for which KCuF₃ came out over four times too warm, and it has hardly been tested here.", "All of one atom's couplings add up to: Ag +8.36 meV. In such a sum each counts as positive where it favours this order. In the model, parallel spins lie 9.4 meV per spin above this order, with the structure held.", "Cooled in UppASD, the model ends in a spiral or canted state, 0.06 meV per spin below this order. That gain is 1.5% of the cooled state's energy. In that state the Ag–Ag pairs at 5.70 Å that are parallel in this order have a mean cosine of +0.39, and the Ag–Ag pairs at 5.70 Å that are opposed in this order have a mean cosine of −0.73. The gain is under twice what the fit misses its own energies by, so it doesn't show which state is really lower.", "In a classical Monte Carlo (UppASD) the cooled state orders at 14 K, against 33 K in mean field. Since that state isn't the collinear order that was calculated, neither of its temperatures is given as a value. In one direction the order has next to no stiffness, so the Monte Carlo's figure depends much on the shape of the sample that was simulated, and isn't given as a value.", "The remaining notes are on the crystal's structure and ground state.", "Without a U, the gap in r²SCAN of a compound with moments on an open d shell can be several times too narrow."]}, "run_times": {"this_property": ["r²SCAN single point, 20 runs (24 atoms, spin-polarised): from 9 s (30 k-points) to 14 s (36 k-points) on 16 vCPUs (AMD EPYC), summing to 3.9 min.", "r²SCAN single point, 2 runs (12 atoms, 60 k-points, spin-polarised): 20 to 32 s each on 4 vCPUs (AMD EPYC).", "UppASD, classical Heisenberg Monte Carlo temperature scan with the model's ground state (4 spins and 22 couplings per cell, supercells of some thousands of spins): 67 s on 16 vCPUs (AMD EPYC).", "Together these used 83 vCPU-minutes."]}}